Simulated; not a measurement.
{"formula": "Cr2Pd8As", "space_group": "Immm", "property": "relaxed structure and formation energy", "method": {"name": "r²SCAN", "program": "dft", "known_error": "On magnetic metals in our tests, it missed measured formation enthalpies by 0.08 eV per atom and volumes by 2% on average. Its competing phases and elements may have used any of our builds. Put on one zero, their energies agreed within 0.13 meV per atom in nine of ten, but about one magnetic run in fifty ended in another state."}, "notes": ["A learned potential took the relaxation's first steps, and DFT finished it. No distortion of lower symmetry was looked for, except any that an order of spins or orbitals brings, so the crystal may be unstable against one.", "The hull is built from a list of measured and predicted phases of these elements, in the same method. Most of those were relaxed by a learned potential and then loosely by DFT, which in a few left the potential's cell as it was.", "In our tests the cohesive energies of 22 transition metals missed by 0.4 eV per atom on average, and a compound carries its elements' errors in proportion.", "The states at the Fermi level are averaged over about 0.1 eV.", "A label such as Pd1 counts that element's sites, in the structure's order.", "Our list of phases has no other structure of this formula, so none was compared.", "r²SCAN puts the magnetic metals Cr, Fe and Co too low in energy beside many of their compounds, so one that has been made can seem unstable, most of all where that element is among its competing phases. In our tests, the formation energies of CoSb, Co₂P, Zr₂Co, HfCo₂, FeGe, FeSi and Cr₃Si lay about 0.1 to 0.2 eV per atom above measured ones, but those of Pt's alloys with Cr or Fe (CrPt₃, FePt, FePt₃ and Fe₃Pt) lay about as far below.", "r²SCAN can give a metal moments that are too large, or that the real one lacks, and can choose the wrong order."], "values": {"formation_energy_eV_per_atom": -0.182, "energy_above_hull_meV_per_atom": 69, "cohesive_energy_eV_per_atom": 4.06, "band_gap_eV": 0.0, "states_at_fermi_level_per_eV_per_atom": 0.61, "unenhanced_sommerfeld_coefficient_mJ_per_K2_per_mol_of_atoms": 1.44, "density_g_per_cm3": 10.11, "volume_Å3_per_atom": 15.38, "magnetic_order": "antiferromagnetic", "kind_of_order_is_decided_in_this_method": true, "net_moment_μB_per_formula_unit": 0.0, "dimensions_of_bonding": 3, "is_polar": false, "nearest_neighbours_Å": {"Pd–As": 2.37, "Pd–Pd": 2.69, "Cr–Pd": 2.7}, "neighbours": {"Cr": "12 Pd at 2.70 to 2.88 Å [anticuboctahedron]", "Pd1": "2 As at 2.66 Å, 8 Pd (1 at 2.77, 3 at 2.87 and 4 at 2.91 Å) and 2 Cr at 2.88 Å", "Pd2": "8 Pd (2 at 2.72, 4 at 2.75 and 2 at 2.87 Å) and 4 Cr (2 at 2.80 and 2 at 2.82 Å) [anticuboctahedron]", "Pd3": "1 As at 2.37 Å, 7 Pd at 2.69 to 2.95 Å and 3 Cr (2 at 2.70 and 1 at 2.74 Å)", "As": "8 Pd (4 at 2.37 and 4 at 2.66 Å)"}, "shortest_distances_of_other_pairs_Å": {"Cr–Cr": 3.96}, "lowest_mixture_of_other_formulas": [{"formula": "CrPd5As", "space_group": "P4/mmm", "share_of_atoms": 0.636, "formation_energy_eV_per_atom": -0.302, "structure_is_from": "OQMD"}, {"formula": "CrPd3", "space_group": "Pm-3m", "share_of_atoms": 0.364, "formation_energy_eV_per_atom": -0.161, "structure_is_from": "the Materials Project"}], "energy_above_that_mixture_meV_per_atom": 69}, "structure": {"cell": {"a": 4.48, "b": 5.638, "c": 13.397}, "sites": [["Cr", "4i", 0, 0, 0.1889], ["Pd", "4g", 0, 0.2453, 0], ["Pd", "4j", 0.5, 0, 0.3149], ["Pd", "8l", 0, 0.2612, 0.3615], ["As", "2c", 0.5, 0.5, 0]], "relaxed_in": "r²SCAN", "before_relaxation": {"source": "a calculated one from the Alexandria database", "space_group": "Immm", "cell": {"a": 4.462, "b": 5.709, "c": 13.546}, "sites": [["Cr", "4i", 0, 0, 0.1878], ["Pd", "4g", 0, 0.2447, 0], ["Pd", "4j", 0.5, 0, 0.314], ["Pd", "8l", 0, 0.2617, 0.3611], ["As", "2c", 0.5, 0.5, 0]]}}, "notes_on_the_results": {"notes": ["The formation energy is relative to antiferromagnetic bcc Cr, fcc Pd (ferromagnetic in r²SCAN, unlike the real metal; the moments lower that metal by about 10 meV per Pd atom) and black As (not its usual form)."]}, "run_times": {"relaxation_and_ground_state": ["The learned potential PET-OMat, first guess at the structure, which DFT may not use (11 atoms): 8 s on 4 vCPUs (AMD EPYC).", "r²SCAN single point, 3 runs (11 atoms, spin-polarised): from 19 s (48 k-points) to 48 s (243 k-points, light settings) on 4 vCPUs (Intel Xeon), summing to 1.7 min.", "r²SCAN single point, 14 runs (spin-polarised): from 15 s (11 atoms, 480 k-points, light settings) to 83 s (22 atoms, 240 k-points, light settings) on 16 vCPUs, summing to 9.0 min.", "r²SCAN relaxation, 3 runs (spin-polarised): from 40 s (22 atoms, 120 k-points, 6 steps) to 52 s (11 atoms, 240 k-points, 5 steps) on 16 vCPUs (Intel Xeon), summing to 2.4 min.", "r²SCAN single point with band energies (22 atoms, 270 k-points, bands at 152 k-points, spin-polarised): 2.2 min on 16 vCPUs (Intel Xeon).", "Together these used 3.7 vCPU-hours."]}}